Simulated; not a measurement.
{"step": "Si2H6* + F* → SiH3SiH2* + HF*", "covered_by": "F*, 8 in the cell, or 7.8 a nm²", "face": "Ir(111)", "about": "Part of a network of reactions for the thermal atomic layer deposition of Ir on itself. The slab was cut from the crystal at rev-vdW-DF2's lattice (a = 3.859 Å), and is 11.1 Å thick, with its lowest 67% of atoms held. In rev-vdW-DF2's tests of this slab with Cl, CO and an adatom, a finer k-mesh than the energies' moved an energy of adsorption by up to 0.02 eV (1.0%), a wider cell (where the site was the same) by 0.05 eV (2.3%), and more held layers by 0.06 eV (2.9%), where the percentages are of those energies' mean size.", "method": "Plane-wave PAW DFT in our DFT code. rev-vdW-DF2 made the structures and vibrations, from starts that learned potentials proposed, and r²SCAN+rVV10, optB88-vdW and RPBE are single points on those structures. optB88-vdW is close kin to rev-vdW-DF2, so their agreement shows little. RPBE has no dispersion, so it binds large fragments too weakly, to the slab and to each other. A star marks what is adsorbed. Energies are electronic, with no zero-point energy unless they say so. PET-MAD ran with D3 dispersion. The slab is Ir96, with its lowest 64 atoms held, in a cell of 1.03 nm² by 30 Å, with a dipole correction. Its k-mesh is 2×2 shifted for structures and 3×3 shifted for energies, which are extrapolated from a Gaussian smearing of 0.2 eV. Each energy had a search for lower electronic states. rev-vdW-DF2's also tested for a magnet, and the other methods have spin only where it found one. In a bond or a structure the slab's atoms are marked (s) and the layer's (l), and z is from the slab's highest atom under the layer alone. Atoms count as bonded within 1.22 times the sum of their covalent radii plus 0.1 Å, and hollows of different stacking aren't told apart. Wavenumbers are with the slab held still, so by the reduced mass the stretch of a bond to one of its atoms is too low, by up to about half where that atom is much the lighter. The layer is held still too, so the stretch of a heavy atom's bond to one of its light atoms can be several times too low. The layer's copies are spectators, and whatever the equation names is added to them. Every structure has that same count, which stay whole on the slab but are arranged anew, and its energy is taken against the layer alone, as its own search arranged it, which needn't be the lowest way. What is added can squeeze the spectators into the rest of a small cell, which can cost more than on a wide face at this coverage. Only a metal atom that is added, bare or in a complex, may bond to spectators, and not if one of its ligands is their like. Any other bond to one counts as another species, and so as another step. Whether such a layer would form, or last at a process's temperature, isn't tested here. Each reactant and product is at its lowest found, in a cell of its own with the whole layer. But Si2H6* was sought by landing the free molecule, so a lower form may lie behind a barrier. A path may pass through such a form, and the values still count from the given one.", "the_layer_alone_in_rev-vdW-DF2": {"copies_by_their_bonds": {"F to 1 Ir": 8}}, "search": "The learned potential PET-MAD began 36 scans and 80 guesses with the bonds half made, and refined the lowest. DFT tried 2 of its lowest paths, and a lower one may exist. Moves between sites, of the spectators too, are taken to be faster than the step.", "known_errors": ["Against 15 barriers of small molecules on Ru, Rh, Ir and NiAl, derived from measurements (three are those of functionals that match molecular beams, one of them RPBE), the mean absolute error was 0.41 eV (46% of the mean size) in rev-vdW-DF2, 0.50 (55%) in r²SCAN+rVV10, 0.35 (39%) in optB88-vdW and 0.16 (18%) in RPBE. On average rev-vdW-DF2 put the 7 from the gas 0.56 eV (77%) too low, the 5 splittings on the surface 0.29 eV (31%) too low and the 3 recombinations 0.28 eV (22%) too high. In rev-vdW-DF2, 29 differences between them of over 0.2 eV (0.87 on average) were 58% off, and 86% had the right sign. So rev-vdW-DF2 missed our pass mark (0.2 eV and 25%, with differences under 50% off and 85% right in sign). RPBE met it. Trends between faces are barely tested. No measured case had a halogen, a precursor or a large ligand, or was on Mo or a silicide.", "That check is of clean faces. Among spectators only two values were checked, water's binding among O on Ru and CO's barrier to burning among O on Rh (with 0.44 of a layer, against the measured 0.5), and the mean absolute error was 0.18 eV (20% of the mean size) in rev-vdW-DF2, 0.33 (37%) in r²SCAN+rVV10, 0.18 (21%) in optB88-vdW and 0.27 (30%) in RPBE. These are too few for a pass.", "A lower arrangement may exist. A fragment that is no step's reactant has seldom had such a start.", "Of 161 random states and tops on covered faces, a search twice as long from another seed found one lower by over 0.1 eV for 29 (18%), by 1.12 eV at most, and only a higher one for 25. It found one for 1 of the 2 that had none.", "In 14 random cases with no spin in the narrower cells, VASP's r²SCAN+rVV10 gave the saddles' heights over their two ends within 0.008 eV of this program's on average (1.0% of their mean size), and 0.04 eV at worst."], "outcome": "On the lowest proposed path DFT couldn't converge this step's saddle, so the barrier is only an estimate, which may be too high or too low. The top is no stationary point: DFT relaxed it with its reacting coordinates held where PET-MAD's path was highest, and with springs on any other bond within the adsorbate that was about to part. Its distances from the slab were held too, as a first relaxation slid away from that point or was otherwise unsound. ", "in_rev-vdW-DF2": {"apart": {"Si2H6*": "it lies clear of the slab", "F*": "F to 1 Ir"}, "at_the_top": {"bonds_to_the_slab_Å": {"H3–Ir(s)": [1.72], "F9–Ir(s)": [2.12, 2.33]}, "own_bonds_Å": {"Si1–H2": 1.49, "Si1–H3": 1.61, "Si1–H4": 1.48, "Si1–Si5": 2.37, "Si5–H6": 1.49, "Si5–H7": 1.51, "Si5–H8": 1.49}, "bader_charge_e": -0.16, "bader_charges_e": {"Si1": 1.75, "H2": -0.59, "H3": -0.43, "H4": -0.59, "Si5": 2.12, "H6": -0.61, "H7": -0.6, "H8": -0.61, "F9": -0.59}, "work_function_eV": {"the_layer_alone": 7.64, "with_it": 6.56}, "to_the_nearest_spectators_Å": ["Si1–F(l) 2.90", "F9–F(l) 3.32", "Si1–F(l) 3.34"], "structure_Å": "Si1 0.00 0.00 3.18; H2 -1.26 -0.56 3.73; H3 -0.38 -0.23 1.63; H4 0.09 1.46 3.40; Si5 1.94 -1.28 3.65; H6 2.79 -0.48 4.57; H7 2.69 -1.56 2.37; H8 1.51 -2.57 4.27; F9 -0.51 -2.38 1.70; Ir(s) -0.36 0.21 -0.04; Ir(s) -1.69 -2.17 -0.06; Ir(s) 0.99 -2.13 -0.06; F(l) 2.04 1.41 1.69; F(l) -2.98 -4.61 1.92; F(l) -1.74 2.56 1.92"}}, "notes": ["SiH3SiH2* has no energy on this layer, as no state was found in which both stay whole, with no bond between them that would count as another species.", "Where a top lies below the reactants or the products, the barrier is only the rise to the higher of those."], "doubts": ["Some of these results are doubtful; see the notes after them."], "notes_on_the_results": {"doubts": ["In rev-vdW-DF2 4 of 5 starts of Si2H6* didn't stay as they were. The lowest of those became 2 SiH* + 4 H*, 6.87 eV below the given state, which may be short-lived.", "On PET-MAD 51 of 56 starts of Si2H6* broke up, so it may split where it reaches the slab, as most of those starts put it in a ready hole in the layer. Its state is only the lowest that stayed whole."]}, "run_times": ["a search for a fragment's layers with the learned potential PET-MAD (118 atoms): 2,085 s on 16 vCPUs (AMD EPYC).", "anneals by molecular dynamics, and relaxations with a learned potential, and not DFT (104 atoms): 139 s on one shared H100.", "relaxations with a learned potential, and not DFT (104 atoms): 1 s on one shared H100.", "rev-vdW-DF2 relaxation of a slab in our DFT code, 4 runs (104 atoms): 63 to 92 s each on 16 vCPUs (AMD EPYC).", "rev-vdW-DF2 single point on a slab in our DFT code, with a search for lower electronic states, 4 runs (104 to 113 atoms): 86 to 1,629 s each on 16 vCPUs (AMD EPYC, Intel Xeon).", "a search for a fragment's poses with the learned potential PET-MAD (104 atoms): 441 s on 16 vCPUs (AMD EPYC).", "a search for a fragment's poses among spectators with the learned potential PET-MAD (112 atoms): 859 s on 16 vCPUs (AMD EPYC).", "a search for a step's saddles with the learned potential PET-MAD (113 atoms): 2,317 s on 16 vCPUs (AMD EPYC).", "rev-vdW-DF2 search for a saddle and its ends in our DFT code, with the learned potential PET-MAD choosing the steps (113 atoms): 7,852 s on 16 vCPUs (Intel Xeon).", "r²SCAN+rVV10 single point on a slab in our DFT code, with a search for lower electronic states, 2 runs (104 to 113 atoms): 298 to 357 s each on 16 vCPUs (AMD EPYC).", "optB88-vdW single point on a slab in our DFT code, with a search for lower electronic states, 2 runs (104 to 113 atoms): 108 to 151 s each on 16 vCPUs (Intel Xeon).", "RPBE single point on a slab in our DFT code, with a search for lower electronic states, 2 runs (104 to 113 atoms): 90 to 145 s each on 16 vCPUs (Intel Xeon).", "rev-vdW-DF2 relaxation of a held top in our DFT code, with the learned potential PET-MAD choosing the steps (113 atoms): 472 s on 16 vCPUs (Intel Xeon).", "rev-vdW-DF2 force constants of an adsorbate by finite differences in our DFT code, 2 runs (113 atoms): 1,032 to 1,442 s each on 16 vCPUs (Intel Xeon)."]}